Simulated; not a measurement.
{"formula": "Ru2TaGe", "space_group": "I4/mmm", "property": "electric field gradients and quadrupole couplings", "method": {"name": "r²SCAN", "program": "dft", "known_error": "In our tests on 74 crystals, none a known magnet or with a U, 83 quadrupole couplings lay typically 10% from the measured ones, but small ones can be far off, and in four salts with nearly degenerate d orbitals Fe's Mössbauer splittings were mostly 1.6 to 3 times too large."}, "notes": ["The gradients are for atoms at rest. Vzz is the tensor's principal value of largest size. A coupling is the size of eQVzz/h, for the isotope's tabulated quadrupole moment Q (Stone, IAEA, INDC(NDS)-0833, 2021).", "Spin–orbit coupling is left out, which can move the gradients at and beside Ta. In our tests it moved some heavy elements' by next to nothing, and Bi's in Bi₂Se₃ by over half.", "The gradients are those of the magnetic state, whose order, uneven filling of the orbitals or slight distortion can give a site a gradient or an asymmetry that the structure's symmetry forbids. Where it makes a site's atoms differ, the largest is given. An NQR line leaves out the hyperfine field of that order, which would split it.", "The remaining notes are on the crystal's structure and ground state.", "The magnetic orders were compared without spin–orbit coupling, which is strong on Ru, and can change which is lowest.", "r²SCAN can give a metal moments that are too large, or that the real one lacks, and can choose the wrong order."], "caution": "Some of these results are doubtful; see the notes after them.", "structure": {"cell": {"a": 4.445, "c": 5.963}, "sites": [["Ru", "4d", 0, 0.5, 0.25], ["Ta", "2a", 0, 0, 0], ["Ge", "2b", 0, 0, 0.5]], "relaxed_in": "r²SCAN", "starting_structure": "a calculated one from the Materials Project"}, "values": {"sites": {"Ru": {"Vzz_1e21_V_per_m2": -0.07, "asymmetry": 0.0, "isotope": "101Ru", "quadrupole_coupling_size_MHz": 0.825, "highest_NQR_line_MHz": 0.247}, "Ta": {"Vzz_1e21_V_per_m2": -0.47, "asymmetry": 0.0, "isotope": "181Ta", "quadrupole_coupling_size_MHz": 36.2, "highest_NQR_line_MHz": 7.75}, "Ge": {"Vzz_1e21_V_per_m2": -0.16, "asymmetry": 0.0, "Vzz_axis": "along c (towards a neighbouring Ta)", "isotope": "73Ge", "quadrupole_coupling_size_MHz": 0.761, "highest_NQR_line_MHz": 0.127}}}, "ground_state": {"method": "r²SCAN", "program": "dft", "energy_above_hull_meV_per_atom": 77, "magnetic_order": "ferromagnetic", "kind_of_order_is_decided_in_this_method": false}, "notes_on_the_results": {"notes": ["By Löwdin's projections, Ge's p orbital along the axis of Vzz holds 0.97 electrons, and the two across it 0.98 each on average. These counts move charge from anions to cations, so they compare only between sites with like neighbours, and to about 0.03 electron. In our tests an imbalance of under 0.2 electron followed the gradient poorly.", "At Ru and Ta, a coarser mesh of k-points may change the gradient by up to a quarter, or by 0.04 × 10²¹ V/m² where it is small.", "The remaining notes are on the crystal's structure and ground state.", "The crystal's relaxation began in space group Fm-3m with 4 atoms in the primitive cell, and didn't keep that symmetry.", "Another structure of this formula, one from OQMD in space group I4/mmm too, with much the same sites, lies 44 meV per atom below the crystal.", "The magnetic order is undecided, since the lowest states are too close to rank with confidence."]}, "run_times": {"this_property": ["r²SCAN single point with electric field gradients, 2 runs (8 atoms, spin-polarised): 35 s (1,568 k-points) and 53 s (3,240 k-points) on 16 vCPUs (AMD EPYC).", "r²SCAN single point (8 atoms, 2,048 k-points, spin-polarised): 52 s on 16 vCPUs (AMD EPYC).", "Together these used 37 vCPU-minutes."]}}